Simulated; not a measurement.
{"material": "amorphous La₀.₅Ta₀.₅O₁.₂₂N₀.₅₂ on 3C-SiC", "family": "amorphous insulators on silicon, germanium and other cubic channels", "design": {"channel": "3C-SiC", "host": "Ta", "guest": "La", "share": 0.5, "nitrogen": 0.3}, "what": "one cell of amorphous La₀.₅Ta₀.₅O₁.₂₂N₀.₅₂", "formula": "La17Ta17N18O41", "method": "Quenched from the melt with the learned potential PET-MAD, which also gave the vibrations, and relaxed with its cell in r²SCAN (our DFT code). The gap with vibrations is from one snapshot, so its difference from the gap at rest is noisy. A gap is at Γ. It passes over one filled level for every 20 anions, and up to as many empty ones that are spread over fewer than ten atoms. The optical permittivity is from r²SCAN in VASP.", "check_against_measurements": {"summary": "This method failed its check, against internal photoemission from one group on 12 channels and photoemission from seven groups on silicon. Between channels, a change in the insulator's conduction edge over the channel's valence edge was 0.68 eV off (root mean square), where 0.5 was allowed and predicting no change gives 0.70. A change of insulator was 0.69 eV off for electrons, against 0.64, and 0.87 for holes, against 0.92. Without silica, both were about twice as far off as predicting no change. Against internal photoemission, the conduction edges of insulators other than silica lay 0.5 eV too low on silicon, on average, and 0.5 eV too high on germanium. Barriers for holes were 0.7 eV too high on average, and Al₂O₃'s and HfO₂'s on silicon 0.9 to 2.3 eV too high. Nine of the alloy channels weren't compared, SiGe among them. The channel's gap, which the barrier for electrons subtracts, is unchecked, as are the density, the permittivity and the bonds.", "properties": {}}, "caveats": ["By our own rule, a cell is partly crystallised if its cations' strongest Bragg peak is over half a perfect crystal's. Glassy ones have 0.15 to 0.4 of it, and some lie between.", "The hybrid's gaps of these glasses can miss those of real films by about 2 eV either way. Silica's is 9.9 eV against a measured 8.9 (Afanas'ev and Stesmans, 2000)."], "quench_ps": 14.4, "partly_crystallised": false, "density_g_cm3": 7.146, "optical_permittivity_zz": 4.794, "gap_ev": {"r2scan": 3.389, "hse06": 4.238, "dielectric_dependent_pbe0": 4.659, "dielectric_dependent_pbe0_with_vibrations": 4.358}, "cations": {"La": {"anions_around": 6.824, "median_bond_angstrom": 2.526}, "Ta": {"anions_around": 4.941, "median_bond_angstrom": 1.968}}, "largest_force_left_ev_angstrom": 0.022, "structure_from_learned_potential": {"lattice_angstrom": [[11.384, 0.0, 0.0], [0.0, 11.384, 0.0], [0.0, 0.0, 11.384]], "sites_fractional": [["La", 0.5722, 0.1601, 0.7391], ["O", 0.5588, 0.07, 0.2355], ["Ta", 0.8548, 0.3792, 0.1478], ["La", 0.3801, 0.9634, 0.2766], ["O", 0.7105, 0.436, 0.5084], ["La", 0.7791, 0.062, 0.2601], ["Ta", 0.6923, 0.8035, 0.4121], ["Ta", 0.0629, 0.9443, 0.195], ["N", 0.4536, 0.9818, 0.7199], ["La", 0.1021, 0.4715, 0.9682], ["N", 0.1107, 0.3315, 0.3544], ["O", 0.6857, 0.96, 0.6732], ["La", 0.8855, 0.2597, 0.7849], ["O", 0.2054, 0.9474, 0.111], ["N", 0.42, 0.8249, 0.1012], ["N", 0.2913, 0.4304, 0.824], ["O", 0.0779, 0.9671, 0.3565], ["Ta", 0.675, 0.5593, 0.6146], ["N", 0.482, 0.3655, 0.9897], ["O", 0.0606, 0.7724, 0.2204], ["La", 0.042, 0.9289, 0.7591], ["N", 0.8281, 0.7547, 0.3411], ["La", 0.0706, 0.4741, 0.6178], ["O", 0.7074, 0.967, 0.4406], ["O", 0.2993, 0.7864, 0.3418], ["Ta", 0.2645, 0.3462, 0.2905], ["Ta", 0.3404, 0.2925, 0.9226], ["O", 0.9469, 0.3146, 0.5623], ["Ta", 0.3366, 0.3662, 0.6655], ["Ta", 0.8133, 0.0319, 0.5764], ["O", 0.3796, 0.0264, 0.4826], ["La", 0.6394, 0.4848, 0.8986], ["O", 0.8746, 0.3718, 0.3234], ["La", 0.0881, 0.1512, 0.4848], ["O", 0.4782, 0.3011, 0.6001], ["O", 0.1596, 0.9811, 0.593], ["Ta", 0.6966, 0.8621, 0.914], ["Ta", 0.9099, 0.6679, 0.8038], ["O", 0.4633, 0.603, 0.2437], ["Ta", 0.7981, 0.2911, 0.4804], ["N", 0.9475, 0.3165, 0.0133], ["O", 0.9436, 0.0889, 0.6684], ["O", 0.6947, 0.2235, 0.37], ["O", 0.5191, 0.5937, 0.033], ["O", 0.9379, 0.6082, 0.9528], ["O", 0.6475, 0.0189, 0.9298], ["N", 0.3971, 0.7865, 0.6048], ["N", 0.6402, 0.7181, 0.5539], ["O", 0.9083, 0.9234, 0.1359], ["N", 0.9849, 0.5074, 0.1699], ["Ta", 0.0494, 0.1858, 0.0282], ["La", 0.879, 0.7071, 0.1318], ["O", 0.0112, 0.0953, 0.8967], ["O", 0.7764, 0.2274, 0.1457], ["Ta", 0.4569, 0.4597, 0.135], ["O", 0.2121, 0.6533, 0.9642], ["N", 0.5674, 0.7827, 0.8287], ["O", 0.0086, 0.4152, 0.792], ["O", 0.0284, 0.1178, 0.1797], ["O", 0.7413, 0.4797, 0.0913], ["N", 0.851, 0.8231, 0.8469], ["N", 0.7391, 0.1943, 0.6105], ["La", 0.28, 0.6624, 0.7793], ["O", 0.5473, 0.5183, 0.7034], ["O", 0.3667, 0.2214, 0.7727], ["O", 0.9053, 0.8877, 0.5699], ["O", 0.8845, 0.119, 0.4386], ["O", 0.5228, 0.3404, 0.2246], ["O", 0.4128, 0.1334, 0.9766], ["O", 0.3164, 0.1903, 0.2893], ["O", 0.1774, 0.567, 0.3409], ["O", 0.9698, 0.5693, 0.4587], ["La", 0.4991, 0.2239, 0.4035], ["Ta", 0.5421, 0.7291, 0.1397], ["O", 0.2042, 0.2954, 0.6037], ["O", 0.366, 0.4024, 0.4048], ["N", 0.6876, 0.7871, 0.0639], ["La", 0.3717, 0.63, 0.4402], ["N", 0.0543, 0.6845, 0.72], ["La", 0.5862, 0.1918, 0.0679], ["La", 0.0173, 0.7751, 0.4428], ["Ta", 0.5532, 0.8439, 0.6765], ["La", 0.2421, 0.6848, 0.1639], ["N", 0.7914, 0.5621, 0.7305], ["O", 0.2896, 0.5261, 0.608], ["N", 0.2908, 0.4454, 0.1482], ["N", 0.1934, 0.2626, 0.0039], ["La", 0.3726, 0.9454, 0.9319], ["O", 0.2453, 0.8795, 0.7847], ["O", 0.6894, 0.2876, 0.8599], ["Ta", 0.0291, 0.4799, 0.3291], ["Ta", 0.3246, 0.9399, 0.6165], ["O", 0.5689, 0.8002, 0.3014]]}, "structure_after_r2scan": {"lattice_angstrom": [[11.531, -0.047, 0.433], [-0.047, 11.118, -0.101], [0.433, -0.101, 11.519]], "sites_fractional": [["La", 0.5739, 0.179, 0.7422], ["O", 0.5485, 0.0752, 0.2415], ["Ta", 0.8501, 0.3793, 0.1515], ["La", 0.3715, 0.9707, 0.2958], ["O", 0.7115, 0.4243, 0.5161], ["La", 0.7678, 0.0605, 0.2597], ["Ta", 0.6737, 0.7816, 0.4044], ["Ta", 0.0593, 0.9499, 0.1897], ["N", 0.4615, 0.9884, 0.7232], ["La", 0.0882, 0.4705, 0.9599], ["N", 0.1047, 0.3286, 0.3569], ["O", 0.6972, 0.9417, 0.6638], ["La", 0.8922, 0.2519, 0.779], ["O", 0.17, 0.9587, 0.0658], ["N", 0.4094, 0.8349, 0.1105], ["N", 0.291, 0.4396, 0.8404], ["O", 0.1211, 0.9847, 0.3351], ["Ta", 0.678, 0.5567, 0.6175], ["N", 0.4989, 0.3703, 0.9808], ["O", 0.0654, 0.7773, 0.2286], ["La", 0.0437, 0.9312, 0.7515], ["N", 0.7721, 0.6849, 0.3201], ["La", 0.0742, 0.4775, 0.6087], ["O", 0.7404, 0.9374, 0.4308], ["O", 0.278, 0.7775, 0.3705], ["Ta", 0.2606, 0.3584, 0.2913], ["Ta", 0.3383, 0.3093, 0.9445], ["O", 0.9456, 0.32, 0.5586], ["Ta", 0.3287, 0.361, 0.6826], ["Ta", 0.8268, 0.0157, 0.5651], ["O", 0.3942, 0.0335, 0.4889], ["La", 0.6689, 0.4955, 0.9031], ["O", 0.8751, 0.3677, 0.3236], ["La", 0.0971, 0.1522, 0.4801], ["O", 0.4698, 0.3075, 0.6022], ["O", 0.1713, 0.9584, 0.5766], ["Ta", 0.6965, 0.868, 0.9115], ["Ta", 0.9126, 0.6685, 0.7998], ["O", 0.4446, 0.6084, 0.2359], ["Ta", 0.8016, 0.2787, 0.4862], ["N", 0.9392, 0.3135, 0.011], ["O", 0.9541, 0.085, 0.6516], ["O", 0.691, 0.2135, 0.3858], ["O", 0.5318, 0.6031, 0.0361], ["O", 0.9082, 0.5983, 0.9458], ["O", 0.6544, 0.0303, 0.9207], ["N", 0.3994, 0.7868, 0.61], ["N", 0.6217, 0.7083, 0.5541], ["O", 0.9005, 0.9133, 0.1643], ["N", 0.9861, 0.5072, 0.1677], ["Ta", 0.0375, 0.1791, 0.0218], ["La", 0.8699, 0.7015, 0.1361], ["O", 0.0, 0.0939, 0.8871], ["O", 0.7628, 0.2311, 0.1513], ["Ta", 0.4658, 0.4591, 0.1267], ["O", 0.2003, 0.6607, 0.9717], ["N", 0.5693, 0.7873, 0.8341], ["O", 0.0058, 0.4227, 0.7844], ["O", 0.0033, 0.1187, 0.1763], ["O", 0.744, 0.4859, 0.1039], ["N", 0.853, 0.8266, 0.8423], ["N", 0.7486, 0.18, 0.6155], ["La", 0.2754, 0.6656, 0.783], ["O", 0.5655, 0.5084, 0.726], ["O", 0.368, 0.2285, 0.792], ["O", 0.928, 0.8797, 0.5605], ["O", 0.8913, 0.1149, 0.4307], ["O", 0.5295, 0.3455, 0.2184], ["O", 0.4037, 0.143, 0.9948], ["O", 0.3076, 0.1958, 0.3066], ["O", 0.1859, 0.5402, 0.3139], ["O", 0.9919, 0.5858, 0.4518], ["La", 0.4941, 0.2362, 0.4012], ["Ta", 0.5354, 0.7434, 0.1437], ["O", 0.201, 0.288, 0.6201], ["O", 0.3635, 0.414, 0.3983], ["N", 0.6821, 0.8056, 0.0657], ["La", 0.3863, 0.631, 0.4427], ["N", 0.0662, 0.6865, 0.7236], ["La", 0.5874, 0.1904, 0.063], ["La", 0.08, 0.7915, 0.4446], ["Ta", 0.5576, 0.8446, 0.6833], ["La", 0.2418, 0.6751, 0.1603], ["N", 0.7995, 0.577, 0.7157], ["O", 0.2923, 0.5227, 0.6175], ["N", 0.303, 0.4199, 0.127], ["N", 0.1784, 0.2601, 0.9951], ["La", 0.3603, 0.9569, 0.9375], ["O", 0.2445, 0.8994, 0.7835], ["O", 0.7035, 0.2933, 0.8564], ["Ta", 0.0199, 0.4755, 0.3254], ["Ta", 0.334, 0.9416, 0.6251], ["O", 0.5423, 0.8044, 0.3124]]}, "run_times": ["r²SCAN and HSE06 on the channel's crystal in our DFT code (8 atoms): 9 s on 16 vCPUs (AMD EPYC).", "melt, quench and vibrations of the glass with PET-MAD, 6 runs (93 atoms): 2,244 to 2,349 s each on 4 vCPUs (AMD EPYC).", "r²SCAN relaxation of the glass in our DFT code, 6 runs (93 atoms): 164 to 508 s each on 16 vCPUs (AMD EPYC, Intel Xeon).", "levels of the glass in our DFT code, once with HSE06 and twice with dielectric-dependent PBE0, 6 runs (93 atoms): 208 to 1,402 s each on 16 vCPUs (AMD EPYC, Intel Xeon).", "melt and quench of the insulator on the channel with PET-MAD, 10 runs (224 atoms): 873 to 1,614 s each on 16 vCPUs (AMD EPYC).", "r²SCAN relaxation of the stack in our DFT code, 10 runs (224 atoms): 116 to 473 s each on 16 vCPUs (AMD EPYC, Intel Xeon)."]}